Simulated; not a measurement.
{"material": "amorphous SiO₂/largely crystalline HfO₂ with an oxide layer of 75% Sr and 25% Te", "family": "dipole layers between amorphous silica and largely crystalline hafnia", "design": {"dopant": "Te", "codopant": "Sr", "share": 75}, "added_cations_1e14_per_cm2": {"Sr": 5.44, "Te": 1.81}, "method": "Learned potentials made this structure. NEP89 quenched the two films, and PET-MAD relaxed them, and then, with every mass set to 25 u, melted the middle of the stack at 5000 K, held it at 3200 K for 4.5 ps, cooled it to 1400 K in 9 ps and then to 100 K, and relaxed it. r²SCAN at 500 eV (PAW, Γ point, dipole correction) then relaxed it for up to 12 steps, towards 0.12 eV/Å. Atoms tagged 0 stayed where the potentials put them, and those tagged 2 moved as one body. The undoped stacks' and crystalline oxides' values were calculated beforehand in the DFT code, with the same PAW files. A threshold shift is the vacuum step of a blank, which is the same stack with a layer of HfO₂, less this stack's.", "check_against_measurements": "This method missed its check: for six elements, differences between mean shifts were 0.32 V off, where 0.25 was allowed and predicting no change gives 0.44. That supports a large change's direction, and not its size. The other quantities are unchecked. Measured with Sr alone, in other stacks: the most negative of five caps of unknown dose (Kirsch et al., Applied Physics Letters, 2008), whose shifts were 0.25 to 0.6 V in size (Sivasubramani et al., VLSI Symposium 2007). No measured shift was compared for Te.", "limits": "There is no silicon channel, gate metal or fixed charge, and the layer was put at the interface by hand. The potentials have no explicit long-range electrostatics. PET-MAD's energies favour large dipoles more than r²SCAN's do, so it probably exaggerates differences between layers. The slab's free faces can set its gap. The melt's height is fixed by an assumed volume for each oxide, which the added thickness mostly repeats.", "note": "This is one small glass. Its step scatters from glass to glass by 0.6 to 1.2 V, depending on the layer, so only the mean of many is a prediction. A state's shares are as the DFT code divides it among the atoms, and another division would give other shares.", "zero_of_the_shifts": "The blank only adds HfO₂ to HfO₂, which should shift nothing, yet its vacuum step lies 0.26 ± 0.05 V from that of the stack with no layer, for an unknown cause. So the zero of these shifts is unsure by about that much, and those from the blank were mostly more negative than the measured ones.", "threshold_shift_of_all_cells_V": {"mean": -1.175, "standard_error": 0.09, "cells": 128, "mean_from_the_stack_with_no_layer": -0.911}, "r2SCAN": {"vacuum_step_hafnia_less_silica_eV": 0.741, "slab_gap_eV": 2.669, "highest_filled_state_shares": {"O": 0.95, "Si": 0.0, "Hf": 0.04, "Sr": 0.01, "Te": 0.0}, "lowest_empty_state_shares": {"O": 0.48, "Si": 0.07, "Hf": 0.0, "Sr": 0.01, "Te": 0.44}, "threshold_shift_V": -2.366, "largest_force_left_eV_per_angstrom": 0.43, "dopants": {"Sr": {"effective_coordination_number": 5.9, "oxygen_bond_angstrom": 2.56, "share_of_its_oxygens_on_Si": 0.6, "share_of_its_oxygens_on_Hf": 0.5}, "Te": {"effective_coordination_number": 3.6, "oxygen_bond_angstrom": 1.945, "share_of_its_oxygens_on_Si": 0.88, "share_of_its_oxygens_on_Hf": 0.25}}, "Si_O_Si_bridges": 38, "oxygens_on_one_Si": 20, "O_O_bonds": 0}, "structure_from_the_learned_potentials": {"cell_angstrom": [10.5, 10.5, 29.0], "elements": "O Si O O O O O O O O O O O Si Si Si O O Si Si O O O O Si Si O Si Si O Si O Si O O O O Si O Si Si O O O Si O O O O O Si O O O O O O O Si O Si O Si O O Si Si Si Si O O O O Hf O O O Hf O O O Hf O O Hf O O Hf Hf O O Hf O O O O Hf O O O O Hf Hf O Hf O Hf Hf O Hf O O O Hf O O Hf O O Hf O O O Hf Hf O Hf O O O O Hf Hf O O Hf O O O O O Hf O O O O O O O O O Sr Sr Te O O Sr Sr O Te Sr Sr", "tags": "100110001110111100110010000011100110110001111101011010011110000111001100121121222111221122211111122121222221211212221121221121112212211221112221111111111111111111", "positions_angstrom": [[4.991, 9.791, 13.89], [8.002, 7.991, 5.913], [7.133, 3.147, 7.284], [7.974, 6.496, 9.306], [2.172, 6.11, 10.826], [8.863, 3.274, 5.376], [6.727, 7.056, 5.526], [1.797, 2.548, 8.363], [0.665, 8.194, 13.701], [3.646, 2.996, 13.202], [2.329, 6.183, 13.94], [3.029, 1.208, 6.449], [2.578, 9.98, 14.596], [6.482, 9.06, 13.846], [9.424, 4.241, 12.788], [5.409, 2.16, 16.04], [7.755, 9.486, 5.251], [6.931, 1.698, 5.027], [5.181, 3.344, 13.34], [0.09, 1.486, 11.92], [6.109, 5.636, 7.659], [7.339, 0.576, 7.387], [7.455, 6.026, 15.784], [2.779, 5.827, 8.264], [5.842, 5.8, 6.072], [6.678, 1.872, 8.154], [9.803, 2.257, 7.832], [6.895, 0.259, 5.828], [4.867, 9.074, 9.422], [10.355, 5.6, 12.767], [0.765, 6.54, 13.89], [10.271, 7.116, 8.044], [10.006, 3.238, 6.513], [9.417, 0.372, 12.088], [5.568, 4.958, 13.641], [5.298, 10.439, 5.831], [6.163, 4.95, 10.204], [6.933, 3.618, 10.799], [10.113, 4.796, 6.959], [2.876, 5.554, 6.665], [8.895, 7.682, 8.702], [7.079, 2.408, 9.671], [8.524, 4.29, 14.166], [1.558, 1.085, 12.291], [0.985, 9.4, 14.844], [4.516, 0.761, 15.967], [8.03, 8.326, 7.497], [0.057, 6.122, 15.281], [1.516, 6.285, 6.08], [6.22, 9.934, 9.725], [4.052, 9.84, 15.322], [4.183, 9.732, 7.996], [5.954, 2.957, 11.914], [0.881, 2.665, 5.864], [4.234, 6.1, 5.941], [9.085, 8.759, 9.935], [3.871, 9.129, 10.669], [0.591, 4.402, 9.422], [1.799, 5.457, 9.504], [3.01, 3.944, 6.471], [10.464, 6.344, 6.62], [6.355, 4.455, 5.256], [4.367, 0.51, 7.034], [10.304, 2.874, 12.82], [10.452, 1.978, 10.34], [6.383, 6.186, 9.138], [2.219, 2.569, 6.783], [7.271, 3.165, 5.671], [0.348, 2.773, 9.039], [5.389, 7.454, 9.374], [9.401, 7.14, 5.614], [5.075, 1.674, 7.937], [7.477, 9.896, 20.108], [9.125, 10.04, 23.545], [7.388, 6.745, 20.084], [0.434, 9.856, 19.982], [5.624, 8.576, 22.152], [9.263, 5.947, 19.774], [2.125, 0.799, 21.965], [2.126, 3.325, 22.154], [7.375, 0.833, 23.921], [5.457, 5.939, 19.811], [2.226, 9.716, 18.243], [9.628, 6.747, 17.876], [7.374, 7.458, 22.442], [3.873, 6.084, 23.913], [4.375, 3.305, 16.571], [3.917, 3.186, 18.72], [2.125, 10.042, 23.546], [3.876, 8.892, 23.973], [9.123, 0.794, 21.962], [5.706, 0.312, 19.886], [7.414, 1.982, 20.312], [5.919, 7.492, 13.794], [7.142, 9.323, 12.314], [5.086, 6.827, 18.079], [9.346, 5.212, 16.5], [3.875, 0.834, 23.917], [2.125, 8.574, 22.154], [5.581, 9.539, 18.32], [5.626, 6.05, 21.96], [2.109, 5.819, 19.77], [3.875, 2.209, 22.446], [9.125, 3.32, 22.157], [5.625, 4.793, 23.542], [7.372, 3.644, 23.972], [3.873, 7.46, 22.443], [0.508, 3.091, 18.536], [7.374, 8.892, 23.968], [3.885, 8.542, 18.541], [3.738, 1.988, 20.361], [0.376, 3.641, 23.972], [5.885, 4.243, 18.845], [5.626, 10.043, 23.545], [9.126, 8.571, 22.154], [0.372, 6.082, 23.922], [9.176, 0.37, 19.808], [2.242, 4.438, 18.178], [9.128, 6.043, 21.961], [2.156, 0.54, 19.848], [2.119, 6.048, 21.963], [3.875, 3.643, 23.971], [0.35, 4.634, 19.88], [0.518, 8.551, 18.278], [0.374, 7.454, 22.447], [2.184, 7.127, 18.234], [7.299, 2.849, 18.522], [3.837, 7.254, 20.303], [0.375, 8.891, 23.973], [7.374, 6.085, 23.913], [3.873, 9.902, 20.159], [2.124, 4.792, 23.545], [7.374, 2.206, 22.447], [0.342, 7.207, 20.202], [3.797, 4.708, 20.12], [0.375, 2.206, 22.446], [5.625, 3.326, 22.151], [8.595, 4.488, 18.388], [9.203, 1.833, 18.319], [0.419, 1.916, 20.293], [5.627, 0.8, 21.964], [9.125, 4.791, 23.545], [0.373, 0.831, 23.917], [0.202, 0.299, 14.752], [0.769, 8.695, 16.261], [8.347, 4.091, 11.505], [5.468, 1.752, 18.503], [4.076, 8.555, 16.252], [10.489, 3.575, 16.573], [2.149, 1.926, 18.295], [6.959, 2.197, 16.602], [7.279, 8.139, 17.557], [3.326, 6.019, 16.312], [7.233, 5.966, 13.917], [5.847, 2.415, 14.458], [7.39, 9.349, 15.096], [8.805, 0.606, 16.108], [1.725, 2.227, 14.686], [9.265, 9.608, 18.058], [8.0, 10.194, 10.813], [3.777, 7.114, 12.253], [3.783, 0.664, 12.025]]}, "structure_after_r2SCAN": {"cell_angstrom": [10.5, 10.5, 29.0], "elements": "O Si O O O O O O O O O O O Si Si Si O O Si Si O O O O Si Si O Si Si O Si O Si O O O O Si O Si Si O O O Si O O O O O Si O O O O O O O Si O Si O Si O O Si Si Si Si O O O O Hf O O O Hf O O O Hf O O Hf O O Hf Hf O O Hf O O O O Hf O O O O Hf Hf O Hf O Hf Hf O Hf O O O Hf O O Hf O O Hf O O O Hf Hf O Hf O O O O Hf Hf O O Hf O O O O O Hf O O O O O O O O O Sr Sr Te O O Sr Sr O Te Sr Sr", "tags": "100110001110111100110010000011100110110001111101011010011110000111001100121121222111221122211111122121222221211212221121221121112212211221112221111111111111111111", "positions_angstrom": [[4.982, 9.523, 13.533], [8.002, 7.991, 5.913], [7.133, 3.147, 7.284], [7.984, 6.496, 9.305], [2.005, 6.331, 10.745], [8.863, 3.274, 5.376], [6.727, 7.056, 5.526], [1.797, 2.548, 8.363], [0.589, 7.918, 13.152], [3.439, 2.994, 12.993], [2.172, 5.918, 13.71], [3.029, 1.208, 6.449], [2.553, 9.418, 13.955], [6.464, 8.805, 13.534], [9.4, 3.961, 12.652], [5.217, 1.711, 15.811], [7.755, 9.486, 5.251], [6.931, 1.698, 5.027], [4.98, 3.172, 13.252], [0.177, 1.294, 11.828], [6.109, 5.636, 7.659], [7.339, 0.576, 7.387], [7.327, 5.876, 15.431], [2.779, 5.827, 8.264], [5.842, 5.8, 6.072], [6.678, 1.872, 8.154], [9.803, 2.257, 7.832], [6.895, 0.259, 5.828], [4.88, 9.07, 9.394], [10.293, 5.302, 12.434], [0.634, 6.284, 13.529], [10.271, 7.116, 8.044], [10.006, 3.238, 6.513], [9.528, 0.131, 11.947], [5.429, 4.684, 13.805], [5.298, 10.439, 5.831], [6.179, 4.928, 10.161], [6.86, 3.557, 10.748], [10.113, 4.796, 6.959], [2.876, 5.554, 6.665], [8.895, 7.682, 8.702], [7.035, 2.352, 9.65], [8.494, 4.048, 14.016], [1.682, 0.923, 11.997], [0.922, 9.107, 14.314], [4.127, 0.419, 15.546], [8.03, 8.326, 7.497], [-0.222, 6.018, 14.85], [1.516, 6.285, 6.08], [6.192, 9.986, 9.703], [3.932, 9.466, 14.872], [4.183, 9.732, 7.996], [5.803, 2.962, 11.805], [0.881, 2.665, 5.864], [4.234, 6.1, 5.941], [9.117, 8.778, 9.878], [3.825, 9.15, 10.573], [0.601, 4.386, 9.424], [1.741, 5.522, 9.49], [3.01, 3.944, 6.471], [10.464, 6.344, 6.62], [6.355, 4.455, 5.256], [4.367, 0.51, 7.034], [10.283, 2.604, 12.769], [10.425, 1.906, 10.289], [6.391, 6.188, 9.14], [2.219, 2.569, 6.783], [7.271, 3.165, 5.671], [0.348, 2.76, 9.046], [5.434, 7.48, 9.321], [9.401, 7.14, 5.614], [5.075, 1.674, 7.937], [7.306, 9.549, 19.4], [8.985, 9.634, 22.954], [7.25, 6.391, 19.541], [0.303, 9.476, 19.411], [5.485, 8.17, 21.56], [9.137, 5.606, 19.238], [1.985, 0.393, 21.374], [1.986, 2.918, 21.562], [7.235, 0.427, 23.33], [5.334, 5.559, 19.256], [2.105, 9.361, 17.66], [9.488, 6.453, 17.389], [7.234, 7.052, 21.85], [3.733, 5.678, 23.321], [4.161, 2.98, 16.059], [3.742, 2.868, 18.172], [1.985, 9.635, 22.955], [3.736, 8.486, 23.381], [8.983, 0.388, 21.371], [5.526, 0.004, 19.256], [7.172, 1.601, 19.672], [5.901, 7.25, 13.368], [7.242, 9.148, 12.1], [5.005, 6.483, 17.549], [9.214, 4.896, 15.992], [3.735, 0.428, 23.325], [1.985, 8.168, 21.563], [5.368, 9.256, 17.668], [5.486, 5.644, 21.369], [1.974, 5.482, 19.21], [3.735, 1.803, 21.854], [8.985, 2.913, 21.565], [5.485, 4.387, 22.95], [7.232, 3.238, 23.38], [3.733, 7.054, 21.852], [0.366, 2.757, 18.022], [7.234, 8.486, 23.377], [3.741, 8.163, 17.979], [3.703, 1.561, 19.724], [0.236, 3.235, 23.38], [5.734, 3.858, 18.288], [5.486, 9.636, 22.954], [8.986, 8.165, 21.562], [0.232, 5.676, 23.33], [9.044, 0.006, 19.212], [2.106, 4.085, 17.64], [8.988, 5.637, 21.369], [2.02, 0.149, 19.258], [1.979, 5.642, 21.371], [3.736, 3.237, 23.38], [0.214, 4.284, 19.34], [0.387, 8.189, 17.706], [0.234, 7.048, 21.855], [2.06, 6.765, 17.641], [7.204, 2.536, 17.927], [3.694, 6.866, 19.717], [0.236, 8.484, 23.382], [7.234, 5.679, 23.322], [3.742, 9.512, 19.586], [1.984, 4.386, 22.953], [7.234, 1.8, 21.856], [0.237, 6.841, 19.646], [3.656, 4.341, 19.575], [0.235, 1.8, 21.854], [5.485, 2.92, 21.56], [8.46, 4.16, 17.864], [9.086, 1.526, 17.764], [0.29, 1.53, 19.712], [5.488, 0.394, 21.373], [8.985, 4.385, 22.954], [0.233, 0.425, 23.326], [0.303, 0.087, 14.291], [0.646, 8.401, 15.705], [8.317, 3.842, 11.401], [5.271, 1.398, 17.659], [3.972, 8.114, 15.696], [10.421, 3.3, 16.06], [1.991, 1.573, 17.702], [6.882, 1.889, 16.039], [7.203, 7.884, 17.179], [3.386, 5.544, 15.811], [7.057, 5.694, 13.613], [5.517, 1.93, 14.108], [7.322, 9.055, 14.819], [8.803, 0.364, 15.534], [1.87, 2.029, 14.7], [9.193, 9.333, 17.461], [8.049, 10.172, 10.726], [3.339, 7.529, 12.301], [3.938, 0.726, 11.812]]}, "run_times": ["melt and quench of 2 cells with the learned potential PET-MAD, 64 runs (162 atoms): 2,706 to 5,179 s each on 4 vCPUs (AMD EPYC, Intel Xeon).", "r²SCAN relaxation, 128 runs (162 atoms): 121 to 1,333 s each on 16 vCPUs (AMD EPYC, Intel Xeon).", "HSE06 single point, 4 runs (162 atoms): 609 to 1,243 s each on 16 vCPUs (AMD EPYC, Intel Xeon)."]}